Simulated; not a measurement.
{"formula": "ZrV3O9", "space_group": "Cc", "property": "effective masses", "method": {"name": "r²SCAN+U without spin–orbit coupling or phonons, as the bare bands' conductivity masses, averaged over each edge's carriers at 300 K", "program": "The DFT code and BoltzTraP2 26.3.1"}, "notes": ["A carrier's mass is the harmonic mean over directions.", "The distance to the next band is the least at one k-point, among the states within 0.1 eV of the edge.", "A density-of-states mass is that of one band with both spins which would hold as many carriers.", "The moments are held in their order, which a real crystal may have lost at 300 K. Another order, even of nearly the same energy, can halve or double a heavy mass.", "These masses can depend strongly on the U, and with the same U two codes differed by a quarter in one of our tests. Real carriers in such a crystal may hop as small polarons, which are left out.", "Coordinates of k are in the reciprocal axes of the conventional cell.", "The remaining notes are on the crystal's structure and ground state.", "r²SCAN+U can choose the wrong magnetic order, or give one to a crystal that really has none.", "A U can give moments to a compound with one d electron that really has none, as it does the metal SrVO₃, and VO₂, whose ions really pair."], "caution": "Some of these results are doubtful; see the notes after them.", "structure": {"cell": {"a": 14.614, "b": 7.177, "c": 10.494, "beta": 126.59}, "sites": [["Zr", "4a", 0, 0.2435, 0], ["V", "4a", 0.129, 0.4064, 0.8186], ["V", "4a", 0.2542, 0.0427, 0.7554], ["V", "4a", 0.3637, 0.3983, 0.6741], ["O", "4a", 0.0266, 0.3528, 0.8423], ["O", "4a", 0.0914, 0.4563, 0.1613], ["O", "4a", 0.145, 0.0805, 0.1013], ["O", "4a", 0.2009, 0.1934, 0.822], ["O", "4a", 0.2461, 0.4896, 0.5034], ["O", "4a", 0.3241, 0.1718, 0.6957], ["O", "4a", 0.3489, 0.1059, 0.3998], ["O", "4a", 0.4028, 0.4698, 0.3316], ["O", "4a", 0.4698, 0.3779, 0.655]], "relaxed_in": "r²SCAN+U (U = 1 eV on V)", "starting_structure": "a calculated one from the Alexandria database"}, "values": {"electron_mass_mₑ": 1.3, "electron_masses_by_direction_mₑ": {"at 2° from c": 1.1, "at 2° from the normal to the bc plane": 1.3, "along b": 1.6}, "electron_density_of_states_mass_mₑ": 0.78, "effective_density_of_conduction_states_at_300_K_per_cm3": 1.7e+19, "conduction_bottom_at": "Γ", "distance_to_the_next_conduction_band_of_its_spin_eV": 0.43, "distance_to_the_conduction_bottom_of_the_other_spin_eV": 0.29, "hole_mass_mₑ": 8.0, "hole_masses_by_direction_mₑ": {"at 3° from [10−1]": 7.0, "along b": 7.9, "at 19° from [101]": 9.4}, "hole_density_of_states_mass_mₑ": 5.6, "effective_density_of_valence_states_at_300_K_per_cm3": 3.4e+20, "valence_top_at": "zone-boundary point k = (1, 0, 0)", "distance_to_the_next_valence_band_of_its_spin_eV": 0.0, "distance_to_the_valence_top_of_the_other_spin_eV": 2.41}, "ground_state": {"method": "r²SCAN+U", "program": "dft", "energy_above_hull_meV_per_atom": 50, "magnetic_order": "ferromagnetic", "kind_of_order_is_decided_in_this_method": false}, "notes_on_the_results": {"notes": ["The gap of these bands, 0.60 eV, is well under HSE06's, 1.76, but HSE06 can overstate the gaps of such compounds, so either may be the nearer.", "The remaining notes are on the crystal's structure and ground state.", "The magnetic order is undecided, since the lowest states are too close to rank with confidence."], "on_the_method": {"known_error": "We have no test on magnets or on bands as narrow as its holes', whose masses depend strongly on the functional and the U, and whose real carriers often hop as small polarons."}}, "run_times": {"this_property": ["r²SCAN+U single point with band energies, 5 runs (26 atoms, 96 k-points, spin-polarised): from 41 s (bands at 37 k-points) to 2.9 min (bands at 320 k-points) on 16 vCPUs (AMD EPYC), summing to 9.8 min.", "BoltzTraP2, band interpolation and Boltzmann transport (26 atoms, 6 bands, 375 irreducible k-points): 4 s on 4 vCPUs (Intel Xeon).", "Together these used 2.6 vCPU-hours."]}}